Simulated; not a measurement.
{"formula": "MoNiPt6", "space_group": "C2/m", "property": "electric field gradients and quadrupole couplings", "method": {"name": "r²SCAN", "program": "our DFT code", "known_error": "These runs use our DFT code's usual PAW data, as the ground state did."}, "notes": ["The gradients are for atoms at rest. Vzz is the tensor's principal value of largest size. A coupling is the size of eQVzz/h, for the isotope's tabulated quadrupole moment Q (Stone, IAEA, INDC(NDS)-0833, 2021). A site's number counts its element's sites in the structure's order.", "Spin–orbit coupling is left out, which can move the gradients at and beside Pt. In our tests it moved some heavy elements' by next to nothing, and Bi's in Bi₂Se₃ by over half.", "The gradients are those of the magnetic state, whose order, uneven filling of the orbitals or slight distortion can give a site a gradient or an asymmetry that the structure's symmetry forbids. Where it makes a site's atoms differ, the largest is given. An NQR line leaves out the hyperfine field of that order, which would split it.", "The remaining notes are on the crystal's structure and ground state.", "A non-collinear magnetic order, of which none was calculated, may be lower.", "r²SCAN can give a metal moments that are too large, or that the real one lacks, and can choose the wrong order."], "caution": "Some of these results are doubtful; see the notes after them.", "structure": {"cell": {"a": 8.775, "b": 3.875, "c": 7.777, "beta": 116.64}, "sites": [["Mo", "2a", 0, 0, 0], ["Ni", "2c", 0, 0, 0.5], ["Pt", "4i", 0.2492, 0, 0.8735], ["Pt", "4i", 0.2531, 0, 0.3778], ["Pt", "4i", 0.4981, 0, 0.753]], "relaxed_in": "r²SCAN", "starting_structure": "a calculated one from the Alexandria database"}, "values": {"sites": {"Mo": {"Vzz_1e21_V_per_m2": -1.42, "asymmetry": 0.31, "isotope": "95Mo", "quadrupole_coupling_size_MHz": 0.753, "highest_NQR_line_MHz": 0.222}, "Ni": {"Vzz_1e21_V_per_m2": 6.28, "asymmetry": 0.43, "isotope": "61Ni", "quadrupole_coupling_size_MHz": 24.6, "highest_NQR_line_MHz": 12.7}, "Pt1": {"Vzz_1e21_V_per_m2": -1.75, "asymmetry": 0.42, "Vzz_axis": "at 60° to its shortest bond (to Pt)"}, "Pt2": {"Vzz_1e21_V_per_m2": 2.45, "asymmetry": 0.63, "Vzz_axis": "at 73° to its shortest bond (to Pt)"}, "Pt3": {"Vzz_1e21_V_per_m2": -11.3, "asymmetry": 0.24, "Vzz_axis": "at 89° to its shortest bond (to Mo)"}}}, "ground_state": {"method": "r²SCAN", "program": "our DFT code", "energy_above_hull_meV_per_atom": 14, "magnetic_order": "ferromagnetic", "kind_of_order_is_decided_in_this_method": false}, "notes_on_the_results": {"notes": ["By Löwdin's projections in our DFT code, Pt1's d orbitals hold 8.90 electrons, and dxy + dx²−y² − (dxz + dyz)/2 − dz² is −0.05, with z along the axis of Vzz; Pt2's d orbitals hold 8.96 electrons, and dxy + dx²−y² − (dxz + dyz)/2 − dz² is +0.02, with z along the axis of Vzz; Pt3's d orbitals hold 8.96 electrons, and dxy + dx²−y² − (dxz + dyz)/2 − dz² is −0.04, with z along the axis of Vzz. These counts move charge from anions to cations, so they compare only between sites with like neighbours, and to about 0.03 electron. A positive imbalance makes Vzz more positive, but uneven p orbitals, which aren't counted, often outweigh it.", "The gradient at Pt1, Pt2 and Pt3 is what is left of large parts that cancel.", "The gradient at Ni is less sure than the known error says. In our repeats of gradients over 0.3 × 10²¹ V/m² that passed our other checks, our DFT code's and VASP's sizes differed by over a quarter at 17 of 48 sites of Ni, against 4% of the sites of most other elements.", "At Mo and Ni, a coarser mesh of k-points may change the gradient by up to a quarter, or by 0.04 × 10²¹ V/m² where it is small.", "We haven't compared a gradient at Pt1, Pt2 and Pt3 with measurement, so the known error doesn't cover it.", "The remaining notes are on the crystal's structure and ground state.", "The magnetic order is undecided, since the lowest states are too close to rank with confidence."]}, "run_times": {"this_property": ["Our DFT code, r²SCAN single point with electric field gradients (8 atoms, 3,630 k-points, spin-polarised): 5.1 min on 16 vCPUs (Intel Xeon).", "Our DFT code, r²SCAN single point with electric field gradients on a coarser k-mesh as a check (8 atoms, 1,728 k-points, spin-polarised): 1.7 min on 16 vCPUs (Intel Xeon).", "Our DFT code, r²SCAN single point (8 atoms, 1,152 k-points, spin-polarised): 2.3 min on 16 vCPUs (AMD EPYC).", "Together these used 2.4 vCPU-hours."]}}